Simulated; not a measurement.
{"formula": "Tl2AgCuCl4", "space_group": "I-42m", "property": "band gap", "method": {"name": "HSE06, without phonons or spin–orbit coupling, but for the values that name the coupling", "program": "dft", "known_error": "In our tests on ten halides of Tl or Pb, HSE06 without spin–orbit coupling missed the measured gap by 0.3 eV on average, either way."}, "notes": ["The change that spin–orbit coupling makes to the gap is from HSE06 made self-consistent with it.", "In our tests on five halides of Tl or Pb, HSE06's gap with the coupling was 0.4 to 1.0 eV narrower than the measured one.", "Coordinates of k are in the reciprocal axes of the conventional cell.", "The remaining notes are on the crystal's structure and ground state.", "r²SCAN binds monovalent Cu in halides too weakly against divalent Cu and the metal, by 0.3 to 0.5 eV for each Cu atom in our tests against measurement. So it makes the real CuCl, CuBr and CuI unstable, and halides with less Cu too stable."], "values": {"band_gap_eV": 2.31, "gap_type": "indirect", "valence_top_at": "zone-boundary point k = (0.5, 0.5, 0)", "conduction_bottom_at": "zone-boundary point k = (1, 0, 0)", "least_direct_gap_eV": 2.49, "least_direct_gap_at": "zone-boundary point k = (1, 0, 0)", "band_gap_with_spin_orbit_eV": 2.05, "least_direct_gap_with_spin_orbit_eV": 2.19}, "structure": {"cell": {"a": 7.368, "c": 7.025}, "sites": [["Tl", "4c", 0, 0.5, 0], ["Ag", "2a", 0, 0, 0], ["Cu", "2b", 0, 0, 0.5], ["Cl", "8i", 0.1679, 0.1679, 0.2754]], "relaxed_in": "r²SCAN+rVV10", "starting_structure": "a calculated one from the Alexandria database"}, "ground_state": {"method": "r²SCAN+rVV10", "program": "dft", "energy_above_hull_meV_per_atom": 29, "band_gap_eV": 1.15, "band_gap_with_spin_orbit_eV": 0.9, "magnetic_order": "none"}, "run_times": {"this_property": ["HSE06 single point with band energies, 2 runs (8 atoms, bands at 4 k-points): 20 s (3×3×3 k-mesh) and 51 s (5×5×5 k-mesh) on 16 vCPUs (Intel Xeon).", "HSE06+SOC single point with band energies (8 atoms, 3×3×3 k-mesh, bands at 4 k-points): 2.1 min on 16 vCPUs (Intel Xeon).", "Together these used 52 vCPU-minutes."]}}